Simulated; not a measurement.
{"formula": "Mn2Pt5In", "space_group": "Pbam", "property": "relaxed structure and formation energy", "method": {"name": "r²SCAN", "program": "our DFT code", "known_error": "On magnetic metals in our tests, it missed measured formation enthalpies by 0.08 eV per atom and volumes by 2% on average. Its competing phases and elements may have used any of our builds. Put on one zero, their energies agreed within 0.13 meV per atom in nine of ten, but about one magnetic run in fifty ended in another state."}, "notes": ["A learned potential took the relaxation's first steps, and DFT finished it. No distortion of lower symmetry was looked for, except any that an order of spins or orbitals brings, so the crystal may be unstable against one.", "The values with spin–orbit coupling rest on a further run, with no atom moved and the spins started along c. All the others leave it out. In our tests on six compounds, our DFT code and VASP differed by 0.01 eV per atom on average in the coupling's effect on the formation energy.", "The hull is built from a list of measured and predicted phases of these elements, in the same method. Most of those were relaxed by a learned potential and then loosely by DFT, which in a few left the potential's cell as it was.", "In our tests the cohesive energies of 22 transition metals missed by 0.4 eV per atom on average, and a compound carries its elements' errors in proportion.", "The states at the Fermi level are averaged over about 0.1 eV.", "A label such as Pt1 counts that element's sites, in the structure's order.", "The formation energy is relative to antiferromagnetic δ-Mn (lower in r²SCAN than its usual form), fcc Pt and tetragonal In.", "Our list of phases has no other structure of this formula, so none was compared.", "r²SCAN can give a metal moments that are too large, or that the real one lacks, and can choose the wrong order."], "caution": "Some of these results are doubtful; see the notes after them.", "structure": {"cell": {"a": 5.585, "b": 11.083, "c": 4.034}, "sites": [["Mn", "4g", 0.2137, 0.1359, 0], ["Pt", "2b", 0, 0, 0.5], ["Pt", "4g", 0.2322, 0.38, 0], ["Pt", "4h", 0.0299, 0.7481, 0.5], ["In", "2d", 0, 0.5, 0.5]], "relaxed_in": "r²SCAN", "before_relaxation": {"source": "a calculated one from the Alexandria database", "space_group": "Pbam", "cell": {"a": 5.613, "b": 11.115, "c": 4.067}, "sites": [["Mn", "4g", 0.2146, 0.1354, 0], ["Pt", "2b", 0, 0, 0.5], ["Pt", "4g", 0.2325, 0.3793, 0], ["Pt", "4h", 0.0293, 0.7486, 0.5], ["In", "2d", 0, 0.5, 0.5]]}}, "values": {"formation_energy_eV_per_atom": -0.6, "energy_above_hull_meV_per_atom": 15, "cohesive_energy_eV_per_atom": 5.26, "band_gap_eV": 0.0, "states_at_fermi_level_per_eV_per_atom": 0.29, "unenhanced_sommerfeld_coefficient_mJ_per_K2_per_mol_of_atoms": 0.68, "density_g_per_cm3": 15.96, "volume_Å3_per_atom": 15.61, "magnetic_order": "ferromagnetic", "kind_of_order_is_decided_in_this_method": false, "net_moment_μB_per_formula_unit": 9.27, "formation_energy_with_spin_orbit_eV_per_atom": -0.57, "band_gap_with_spin_orbit_eV": 0.0, "states_at_fermi_level_with_spin_orbit_per_eV_per_atom": 0.29, "dimensions_of_bonding": 3, "is_polar": false, "nearest_neighbours_Å": {"Mn–Pt": 2.69, "Pt–In": 2.74}, "neighbours": {"Mn": "10 Pt at 2.69 to 2.90 Å and 2 In at 2.98 Å [cuboctahedron]", "Pt1": "4 Mn at 2.79 Å, 2 In at 2.79 Å and 6 Pt (2 at 2.80 and 4 at 2.84 Å) [cuboctahedron]", "Pt2": "4 Mn at 2.69 to 2.90 Å, 2 In at 2.74 Å and 6 Pt (2 at 2.82, 2 at 2.84 and 2 at 2.87 Å) [cuboctahedron]", "Pt3": "4 Mn (2 at 2.75 and 2 at 2.77 Å), 1 In at 2.75 Å and 7 Pt at 2.79 to 2.87 Å [cuboctahedron]", "In": "8 Pt (4 at 2.74, 2 at 2.75 and 2 at 2.79 Å) and 4 Mn at 2.98 Å [cuboctahedron]"}, "shortest_distances_of_other_pairs_Å": {"Mn–Mn": 3.77}, "lowest_mixture_of_other_formulas": [{"formula": "Mn3Pt5", "space_group": "Cmmm", "share_of_atoms": 0.625, "formation_energy_eV_per_atom": -0.642, "structure_is_by_analogy": true}, {"formula": "Pt3In2", "space_group": "P6_3/mmc", "share_of_atoms": 0.312, "formation_energy_eV_per_atom": -0.583, "structure_is_from": "the Materials Project"}, {"formula": "MnPt3", "space_group": "Pm-3m", "share_of_atoms": 0.062, "formation_energy_eV_per_atom": -0.515, "structure_is_from": "the Materials Project"}], "energy_above_that_mixture_meV_per_atom": 15}, "notes_on_the_results": {"notes": ["The magnetic order is undecided, since the lowest states are too close to rank with confidence.", "Its electrons could fill whole bands, but these overlap the next by at least 1.08 eV."]}, "run_times": {"relaxation_and_ground_state": ["The learned potential PET-OMat, first guess at the structure, which DFT may not use (16 atoms): 9 s on 4 vCPUs (AMD EPYC).", "Our DFT code, r²SCAN single point (16 atoms, 32 k-points, spin-polarised): 42 s on 4 vCPUs (Intel Xeon).", "Our DFT code, r²SCAN single point, 23 runs (spin-polarised): from 8 s (16 atoms, 140 k-points, light settings) to 87 s (32 atoms, 180 k-points) on 16 vCPUs, summing to 11 min.", "Our DFT code, r²SCAN relaxation, 3 runs (spin-polarised): from 27 s (16 atoms, 378 k-points, 4 steps) to 89 s (16 atoms, 180 k-points, 5 steps) on 16 vCPUs, summing to 3.1 min.", "Our DFT code, r²SCAN single point with band energies (16 atoms, 360 k-points, bands at 170 k-points, spin-polarised): 35 s on 16 vCPUs (AMD EPYC).", "Our DFT code, r²SCAN single point with density of states (16 atoms, 108 k-points, 864-point k-mesh for the density of states, spin-polarised): 22 s on 16 vCPUs (AMD EPYC).", "Our DFT code, r²SCAN+SOC single point with density of states (16 atoms, 108 k-points, 864-point k-mesh for the density of states): 2.6 min on 16 vCPUs (Intel Xeon).", "Together these used 4.7 vCPU-hours."]}}